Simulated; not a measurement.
{"formula": "Nb2AuN", "space_group": "Cmcm", "property": "relaxed structure and formation energy", "method": {"name": "r²SCAN", "program": "our DFT code", "known_error": "On compounds other than oxides and halides in our tests, it missed measured formation enthalpies by 0.06 eV per atom and volumes by 1.6% on average. Its competing phases and elements may have used any of our builds. Put on one zero, their energies agreed within 0.13 meV per atom in nine of ten, but about one magnetic run in fifty ended in another state."}, "notes": ["A learned potential took the relaxation's first steps, and DFT finished it. No distortion of lower symmetry was looked for, except any that an order of spins or orbitals brings, so the crystal may be unstable against one.", "The values with spin–orbit coupling rest on a further run, with no atom moved. All the others leave it out. In our tests on six compounds, our DFT code and VASP differed by 0.01 eV per atom on average in the coupling's effect on the formation energy.", "The hull is built from a list of measured and predicted phases of these elements, in the same method. Most of those were relaxed by a learned potential and then loosely by DFT, which in a few left the potential's cell as it was.", "In our tests the cohesive energies of 22 transition metals missed by 0.4 eV per atom on average, and a compound carries its elements' errors in proportion.", "The states at the Fermi level are averaged over about 0.1 eV.", "A label such as Nb1 counts that element's sites, in the structure's order.", "The formation energy is relative to bcc Nb, fcc Au and N₂ molecules.", "Our list of phases has no other structure of this formula, so none was compared."], "structure": {"cell": {"a": 3.031, "b": 17.071, "c": 4.425}, "sites": [["Nb", "4c", 0, 0.1128, 0.25], ["Nb", "4c", 0, 0.2924, 0.25], ["Au", "4c", 0, 0.4547, 0.25], ["N", "4c", 0, 0.7008, 0.25]], "relaxed_in": "r²SCAN", "before_relaxation": {"source": "a calculated one from the Alexandria database", "space_group": "Cmcm", "cell": {"a": 3.083, "b": 17.163, "c": 4.448}, "sites": [["Nb", "4c", 0, 0.1122, 0.25], ["Nb", "4c", 0, 0.29, 0.25], ["Au", "4c", 0, 0.4541, 0.25], ["N", "4c", 0, 0.6997, 0.25]]}}, "values": {"formation_energy_eV_per_atom": -0.734, "energy_above_hull_meV_per_atom": 59, "cohesive_energy_eV_per_atom": 6.0, "band_gap_eV": 0.0, "states_at_fermi_level_per_eV_per_atom": 0.49, "unenhanced_sommerfeld_coefficient_mJ_per_K2_per_mol_of_atoms": 1.16, "density_g_per_cm3": 11.51, "volume_Å3_per_atom": 14.31, "magnetic_order": "none", "formation_energy_with_spin_orbit_eV_per_atom": -0.753, "band_gap_with_spin_orbit_eV": 0.0, "states_at_fermi_level_with_spin_orbit_per_eV_per_atom": 0.5, "dimensions_of_bonding": 3, "is_polar": false, "nearest_neighbours_Å": {"Nb–N": 2.13, "Au–Au": 2.7}, "neighbours": {"Nb1": "2 N at 2.13 Å (90° apart), 6 Au (4 at 2.92 and 2 at 3.09 Å) and 7 Nb (2 at 3.03, 1 at 3.07 and 4 at 3.13 Å)", "Nb2": "4 N (2 at 2.18 and 2 at 2.22 Å), 1 Au at 2.77 Å and 11 Nb at 3.03 to 3.13 Å", "Au": "4 Au (2 at 2.70 and 2 at 3.03 Å) and 7 Nb (1 at 2.77, 4 at 2.92 and 2 at 3.09 Å)", "N": "6 Nb (2 at 2.13, 2 at 2.18 and 2 at 2.22 Å) [NNb₆ octahedron]"}, "lowest_mixture_of_other_formulas": [{"formula": "NbAu2", "space_group": "P6/mmm", "share_of_atoms": 0.375, "formation_energy_eV_per_atom": -0.168, "structure_is_from": "the Materials Project"}, {"formula": "Nb2N", "space_group": "P-31m", "share_of_atoms": 0.375, "formation_energy_eV_per_atom": -1.052, "structure_is_from": "the Materials Project"}, {"formula": "NbN", "space_group": "P-62m", "share_of_atoms": 0.25, "formation_energy_eV_per_atom": -1.338, "structure_is_by_analogy": true}], "energy_above_that_mixture_meV_per_atom": 59}, "notes_on_the_results": {"notes": ["Through its 2 N, Nb1 shares an edge with 1 Nb, and corners with 8 Nb (Nb–N–Nb 90 to 179°). Through its 4 N, Nb2 shares edges with 5 Nb, and corners with 10 Nb (Nb–N–Nb 88 to 179°). That count leaves out Au.", "No lower state came from starting with parallel or opposed spins. The first, coarse run had moments, which died in the relaxation."]}, "run_times": {"relaxation_and_ground_state": ["The learned potential PET-MAD, first guess at the structure, which DFT may not use (8 atoms): 15 s on 4 vCPUs (AMD EPYC).", "Our DFT code, r²SCAN single point, 7 runs (8 atoms): from 11 s (336 k-points, light settings) to 39 s (336 k-points, spin-polarised, light settings) on 4 vCPUs (Intel Xeon), summing to 2.8 min.", "Our DFT code, r²SCAN single point, 2 runs (spin-polarised, light settings): 27 s (16 atoms, 168 k-points) and 29 s (32 atoms, 84 k-points) on 16 vCPUs.", "Our DFT code, r²SCAN relaxation, 2 runs (8 atoms, 384 k-points, spin-polarised, 7 steps): 15 to 22 s each on 16 vCPUs (Intel Xeon).", "Our DFT code, r²SCAN single point with band energies (8 atoms, 450 k-points, bands at 346 k-points): 7 s on 16 vCPUs (AMD EPYC).", "Our DFT code, r²SCAN single point with density of states (8 atoms, 200 k-points, 1,600-point k-mesh for the density of states): 14 s on 16 vCPUs (Intel Xeon).", "Our DFT code, r²SCAN+SOC single point with density of states (8 atoms, 200 k-points, 1,600-point k-mesh for the density of states): 35 s on 16 vCPUs (Intel Xeon).", "Together these used 52 vCPU-minutes."]}}